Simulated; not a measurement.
{"formula": "Pd5Ag2Au2", "space_group": "P-1", "property": "Mössbauer parameters", "of": {"nucleus": "197Au"}, "method": {"name": "r²SCAN", "program": "dft", "known_error": "Those of linear gold(I) were 11 to 38% too small, and those of square-planar gold(III) up to 1.9 mm/s off, most of all where the measured one is near zero."}, "notes": ["Spin–orbit coupling is left out, which can move the gradients at and beside Au. In our tests it moved some heavy elements' by next to nothing, and Bi's in Bi₂Se₃ by over half."], "structure": {"cell": {"a": 4.892, "b": 4.898, "c": 6.322, "alpha": 82.95, "beta": 75.01, "gamma": 80.06}, "sites": [["Pd", "1a", 0, 0, 0], ["Pd", "2i", 0.1085, 0.2244, 0.557], ["Pd", "2i", 0.2189, 0.4465, 0.1119], ["Ag", "2i", 0.331, 0.668, 0.6683], ["Au", "2i", 0.4409, 0.889, 0.2217]], "relaxed_in": "r²SCAN", "starting_structure": "a calculated one from the Alexandria database"}, "values": {"sites": {"Au": {"isomer_shift_mm_per_s": null, "quadrupole_splitting_mm_per_s": -0.22, "Vzz_1e21_V_per_m2": -1.92, "asymmetry": 0.67, "Vzz_axis": "at 24° to its shortest bond (to Pd)"}}}, "ground_state": {"method": "r²SCAN", "program": "dft", "energy_above_hull_meV_per_atom": 9, "magnetic_order": "none"}, "notes_on_the_results": {"notes": ["The parameters are for atoms at rest. Velocities are for the γ ray of 77.3 keV. The splitting has the sign of eQVzz, for the ground level's tabulated quadrupole moment Q of +547 mb (Stone, IAEA, INDC(NDS)-0833, 2021).", "At Au the isomer shift comes out as +0.85 mm/s.", "By Löwdin's projections in the DFT code, Au's d orbitals hold 9.75 electrons, and dxy + dx²−y² − (dxz + dyz)/2 − dz² is +0.01, with z along the axis of Vzz. These counts move charge from anions to cations, so they compare only between sites with like neighbours, and to about 0.03 electron. A positive imbalance makes Vzz more positive, but uneven p orbitals, which aren't counted, often outweigh it.", "The isomer shift is against a source in Pt, from the density at the nucleus by a straight line that is fitted to the measured shifts of 12 sites. It misses those by nearly a fifth of their range, so the shift isn't given as a value."]}, "run_times": {"this_property": ["r²SCAN single point with electric field gradients (9 atoms, 3,060 k-points): 3.4 min on 16 vCPUs (Intel Xeon).", "r²SCAN single point with electric field gradients on a coarser k-mesh as a check (9 atoms, 1,430 k-points): 82 s on 16 vCPUs (Intel Xeon).", "r²SCAN single point (9 atoms, 600 k-points): 30 s on 16 vCPUs (AMD EPYC).", "Together these used 84 vCPU-minutes."]}}